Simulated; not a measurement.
{"formula": "MgPdAuSn", "space_group": "F-43m", "property": "relaxed structure and formation energy", "method": {"name": "r²SCAN", "program": "dft", "known_error": "On alloys and other crystals with few anions or none in our tests, it missed measured formation enthalpies by 0.05 eV per atom and volumes by 1.5% on average. Its competing phases and elements may have used any of our builds. Put on one zero, their energies agreed within 0.13 meV per atom in nine of ten, but about one magnetic run in fifty ended in another state."}, "notes": ["A learned potential took the relaxation's first steps, and DFT finished it. No distortion of lower symmetry was looked for, except any that an order of spins or orbitals brings, so the crystal may be unstable against one.", "The values with spin–orbit coupling rest on a further run, with no atom moved. All the others leave it out.", "The hull is built from a list of measured and predicted phases of these elements, in the same method. Most of those were relaxed by a learned potential and then loosely by DFT, which in a few left the potential's cell as it was.", "In our tests the cohesive energies of 22 transition metals missed by 0.4 eV per atom on average, and a compound carries its elements' errors in proportion.", "The states at the Fermi level are averaged over about 0.1 eV.", "Our list of phases has no other structure of this formula, so none was compared.", "r²SCAN puts grey tin, the reference for Sn, about 0.1 eV per atom too far below white tin, the metal (against the real difference in Mehl et al., arXiv:2010.07168). So a metal's formation energy can be about 0.1 eV too high for each Sn atom, as our fit to measured intermetallics also finds, with a wide scatter. That changes its energy above the hull only where elemental Sn is a competing phase."], "values": {"formation_energy_eV_per_atom": -0.465, "energy_above_hull_meV_per_atom": 92, "cohesive_energy_eV_per_atom": 3.59, "band_gap_eV": 0.0, "states_at_fermi_level_per_eV_per_atom": 0.25, "unenhanced_sommerfeld_coefficient_mJ_per_K2_per_mol_of_atoms": 0.6, "density_g_per_cm3": 10.38, "volume_Å3_per_atom": 17.86, "magnetic_order": "none", "formation_energy_with_spin_orbit_eV_per_atom": -0.465, "band_gap_with_spin_orbit_eV": 0.0, "states_at_fermi_level_with_spin_orbit_per_eV_per_atom": 0.26, "dimensions_of_bonding": 3, "is_polar": false, "nearest_neighbours_Å": {"Au–Sn": 2.85, "Mg–Pd": 2.85}, "neighbours": {"Mg": "4 Pd at 2.85 Å, 4 Au at 2.85 Å and 6 Sn at 3.29 Å", "Pd": "4 Mg at 2.85 Å, 4 Sn at 2.85 Å and 6 Au at 3.29 Å", "Au": "4 Sn at 2.85 Å, 4 Mg at 2.85 Å and 6 Pd at 3.29 Å", "Sn": "4 Au at 2.85 Å, 4 Pd at 2.85 Å and 6 Mg at 3.29 Å"}, "lowest_mixture_of_other_formulas": [{"formula": "MgAu", "space_group": "Pm-3m", "share_of_atoms": 0.5, "formation_energy_eV_per_atom": -0.61, "structure_is_from": "the Materials Project"}, {"formula": "PdSn", "space_group": "Pnma", "share_of_atoms": 0.5, "formation_energy_eV_per_atom": -0.503, "structure_is_from": "the Materials Project"}], "energy_above_that_mixture_meV_per_atom": 92}, "structure": {"cell": {"a": 6.586}, "sites": [["Mg", "4a", 0, 0, 0], ["Pd", "4c", 0.25, 0.25, 0.25], ["Au", "4d", 0.75, 0.75, 0.75], ["Sn", "4b", 0.5, 0.5, 0.5]], "relaxed_in": "r²SCAN", "before_relaxation": {"source": "a calculated one from the Alexandria database", "space_group": "F-43m", "cell": {"a": 6.653}, "sites": [["Mg", "4a", 0, 0, 0], ["Pd", "4c", 0.25, 0.25, 0.25], ["Au", "4d", 0.75, 0.75, 0.75], ["Sn", "4b", 0.5, 0.5, 0.5]]}}, "notes_on_the_results": {"notes": ["The formation energy is relative to hcp Mg, fcc Pd (ferromagnetic in r²SCAN, unlike the real metal; the moments lower that metal by about 10 meV per Pd atom), fcc Au and grey Sn.", "No lower state came from starting with parallel spins."]}, "run_times": {"relaxation_and_ground_state": ["The learned potential PET-MAD, first guess at the structure, which DFT may not use (4 atoms): 13 s on 4 vCPUs (AMD EPYC).", "r²SCAN single point, 4 runs (4 atoms): from 9 s (432 k-points, spin-polarised, light settings) to 14 s (432 k-points, light settings) on 4 vCPUs (Intel Xeon), summing to 47 s.", "r²SCAN relaxation, 2 runs (4 atoms): 13 s (8×8×8 k-mesh, 4 steps) and 26 s (14×14×14 k-mesh, 5 steps) on 4 vCPUs (Intel Xeon).", "r²SCAN single point with band energies (4 atoms, 9×9×9 k-mesh, bands at 108 k-points): 13 s on 4 vCPUs (Intel Xeon).", "r²SCAN single point with density of states (4 atoms, 2,000 k-points): 32 s on 4 vCPUs (Intel Xeon).", "r²SCAN+SOC single point with density of states (4 atoms, 2,000 k-points): 14 s on 16 vCPUs (Intel Xeon).", "Together these used 13 vCPU-minutes."]}}